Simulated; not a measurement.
{"material": "amorphous Mg₀.₇Al₀.₃O₁.₁₅ on monolayer MoS₂", "family": "amorphous insulators on monolayer channels", "design": {"channel": "MoS2", "host": "Mg", "guest": "Al", "share": 0.3, "nitrogen": 0}, "what": "one periodic stack of amorphous Mg₀.₇Al₀.₃O₁.₁₅ and monolayer MoS₂, with two interfaces", "formula": "Al20Mg46Mo12H8O80S24", "method": "A stack is periodic, with one perfect trigonal prismatic sheet of 12 formula units between the two faces of a film of the insulator. The film was melted and quenched alone by the learned potential PET-MAD, with every mass set to 25 u, and four hydrogens on each face, which extra anions balance (two H₂O in an oxide). Restraints kept it within 21 Å, the anions apart, and each hydrogen on an anion near its face. That potential, with D3's dispersion, laid the sheet on the film and set the stack's height. Then r²SCAN+rVV10 relaxed its atoms for up to about eight steps at Γ, and r²SCAN at one other k-point lined up the sheet and the film's middle by the potentials at their atoms. The insulator's edges are medians over 6 cells of the glass alone, which PET-MAD quenched and r²SCAN relaxed. They are from PBE0 with 1/ε∞ of exact exchange, in one snapshot of PET-MAD's zero-point and 300 K vibrations. The sheet is cut from the 2H crystal, as r²SCAN+rVV10 relaxes that. Its edges are the free sheet's in HSE06, each moved as spin–orbit coupling moves r²SCAN's. The code is our DFT code, but for the crystal, the spin–orbit shifts and the glass's ε∞, which are VASP's.", "check_against_measurements": {"summary": "This method failed its check, against 20 barriers for holes by photoemission on MoS₂ and WS₂ of one or more layers. A change of insulator was 1.31 eV off (root mean square), where 0.5 was allowed and predicting no change gives 1.28. The values were 1.0 eV off, and the worst, one each of TiO₂ and ZnO, 2.5 eV. Three changes of channel on silica were 0.95 eV off, against 0.57. Six conduction edges by internal photoemission were from 0.4 eV too low to 1.4 eV too high. These figures are from before hydrogen was tethered to the anions in the melt. The channel's gap, which the barrier for electrons subtracts, is unchecked, as are the density, the permittivity and the bonds.", "properties": {}}, "caveats": ["The barriers rest on the dipoles of the film's faces, which the potential and the assumed amount of hydrogen set, and the standard errors leave that out. The potential feels no long-range field, and nothing keeps a film unpolarised. So a stack's barriers are for the film's middle, between faces whose own can differ by 2 eV. An insulator that is grown on a sheet may meet it quite differently, and its screening of the sheet's gap isn't included.", "A stack has a gap if r²SCAN gives it over 0.3 eV at its one k-point. The others are averaged in, and the mean is unsound if they are the majority.", "By our own rule, a cell is partly crystallised if its cations' strongest Bragg peak is over half a perfect crystal's. Glassy ones have 0.15 to 0.4 of it, and some lie between.", "The hybrid's gaps of these glasses can miss those of real films by about 2 eV either way. Silica's is 9.9 eV against a measured 8.9 (Afanas'ev and Stesmans, 2000).", "The quick quench leaves defects in some films, such as molecules of water, or silicon with under four anions."], "this_stack": {"electron_barrier_ev": 3.718, "hole_barrier_ev": 0.34, "r2scan_gap_at_one_k_point_ev": 0.684}, "mean_of_all_stacks": {"electron_barrier_ev": 3.014, "hole_barrier_ev": 1.044, "percent_with_a_gap": 100.0}, "partly_crystallised": false, "strongest_bragg_peak_of_the_cations": 0.218, "closest_pair_across_without_hydrogen": {"atoms": "S–O", "angstrom": 2.91}, "hydrogens_on_no_anion": 0, "oxygens_with_two_or_more_hydrogens": 0, "quench_ps": 14.7, "structure_from_learned_potential": {"lattice_angstrom": [[11.0, 0.0, 0.0], [-5.5, 9.526, 0.0], [0.0, 0.0, 26.454]], "sites_fractional": [["Mo", 0.1532, 0.6594, 0.0513], ["S", 0.8209, 0.3255, 0.9922], ["S", 0.8191, 0.326, 0.11], ["Mo", 0.3197, 0.9925, 0.0511], ["S", 0.9876, 0.6592, 0.992], ["S", 0.9866, 0.66, 0.1097], ["Mo", 0.1514, 0.1588, 0.0522], ["S", 0.8202, 0.8266, 0.9913], ["S", 0.818, 0.825, 0.1084], ["Mo", 0.3187, 0.4935, 0.0516], ["S", 0.987, 0.1602, 0.9928], ["S", 0.9843, 0.1579, 0.1104], ["Mo", 0.4855, 0.8257, 0.0505], ["S", 0.1524, 0.4924, 0.9926], ["S", 0.153, 0.4937, 0.1104], ["Mo", 0.4839, 0.3234, 0.051], ["S", 0.1539, 0.9948, 0.9925], ["S", 0.1527, 0.9918, 0.1101], ["Mo", 0.6519, 0.6594, 0.0498], ["S", 0.3155, 0.3256, 0.994], ["S", 0.3195, 0.3267, 0.1106], ["Mo", 0.8196, 0.9929, 0.0506], ["S", 0.4841, 0.6583, 0.9916], ["S", 0.4869, 0.6607, 0.1092], ["Mo", 0.6534, 0.1599, 0.051], ["S", 0.3188, 0.8259, 0.9922], ["S", 0.3201, 0.8264, 0.1098], ["Mo", 0.8218, 0.4919, 0.0506], ["S", 0.4862, 0.1579, 0.9923], ["S", 0.486, 0.1589, 0.1099], ["Mo", 0.9865, 0.8259, 0.0506], ["S", 0.6522, 0.4903, 0.9924], ["S", 0.6536, 0.4917, 0.1076], ["Mo", 0.9859, 0.3257, 0.0517], ["S", 0.6531, 0.9933, 0.992], ["S", 0.6522, 0.9923, 0.1089], ["O", 0.8319, 0.28, 0.5318], ["Mg", 0.8405, 0.7687, 0.5996], ["Mg", 0.4982, 0.6951, 0.6805], ["Mg", 0.9812, 0.5473, 0.2924], ["Mg", 0.3378, 0.2489, 0.3845], ["O", 0.2399, 0.8283, 0.3698], ["O", 0.6928, 0.0022, 0.2314], ["O", 0.3562, 0.4737, 0.5343], ["Mg", 0.855, 0.1701, 0.7115], ["O", 0.3487, 0.1245, 0.7943], ["Mg", 0.5895, 0.7782, 0.5401], ["O", 0.0093, 0.1988, 0.6643], ["Mg", 0.9643, 0.7501, 0.7218], ["O", 0.3052, 0.2938, 0.4538], ["O", 0.6338, 0.8509, 0.8103], ["Mg", 0.0408, 0.66, 0.6088], ["Mg", 0.822, 0.1102, 0.3583], ["Mg", 0.7192, 0.2097, 0.5918], ["Mg", 0.2343, 0.9702, 0.6581], ["O", 0.6095, 0.2331, 0.4588], ["O", 0.8361, 0.7608, 0.7702], ["Mg", 0.0967, 0.3913, 0.6399], ["O", 0.9007, 0.0714, 0.4189], ["O", 0.0692, 0.3093, 0.4777], ["O", 0.4815, 0.4341, 0.8019], ["O", 0.1551, 0.9631, 0.2892], ["Al", 0.1573, 0.8868, 0.4156], ["O", 0.1714, 0.224, 0.8377], ["O", 0.5554, 0.6637, 0.4685], ["O", 0.5424, 0.0956, 0.5571], ["O", 0.447, 0.7411, 0.2439], ["O", 0.3041, 0.1438, 0.5393], ["O", 0.2347, 0.8099, 0.6247], ["Mg", 0.3619, 0.4113, 0.6708], ["O", 0.3979, 0.7765, 0.5313], ["O", 0.6573, 0.6993, 0.2867], ["Al", 0.638, 0.2877, 0.3947], ["Mg", 0.2063, 0.2625, 0.5243], ["O", 0.2577, 0.2732, 0.7294], ["Al", 0.4093, 0.285, 0.7607], ["Mg", 0.8791, 0.0072, 0.2372], ["O", 0.9736, 0.7651, 0.4149], ["O", 0.458, 0.3783, 0.6165], ["O", 0.0506, 0.5315, 0.6601], ["Mg", 0.3249, 0.4127, 0.8434], ["Mg", 0.2928, 0.5921, 0.5666], ["O", 0.6753, 0.8839, 0.7107], ["Al", 0.6935, 0.9436, 0.6476], ["O", 0.4632, 0.1818, 0.3747], ["Al", 0.5105, 0.483, 0.5596], ["O", 0.6247, 0.9227, 0.3309], ["Al", 0.5873, 0.1753, 0.684], ["O", 0.5793, 0.3897, 0.529], ["Al", 0.4856, 0.0818, 0.7991], ["Mg", 0.2478, 0.6757, 0.6682], ["O", 0.1821, 0.2684, 0.35], ["O", 0.9638, 0.1162, 0.7589], ["O", 0.3001, 0.5374, 0.6405], ["O", 0.5783, 0.0823, 0.7432], ["Mg", 0.6077, 0.0708, 0.4916], ["O", 0.004, 0.5573, 0.3669], ["Mg", 0.934, 0.9176, 0.3983], ["O", 0.1462, 0.0375, 0.4024], ["Mg", 0.2028, 0.8995, 0.7855], ["O", 0.2435, 0.5696, 0.334], ["O", 0.9972, 0.7711, 0.5606], ["Al", 0.1866, 0.639, 0.3801], ["O", 0.6435, 0.65, 0.58], ["Mg", 0.6139, 0.4079, 0.8525], ["Al", 0.1214, 0.2644, 0.7814], ["O", 0.1274, 0.914, 0.8547], ["O", 0.2166, 0.847, 0.4727], ["Mg", 0.4264, 0.9162, 0.5919], ["O", 0.7138, 0.4765, 0.396], ["O", 0.6025, 0.5795, 0.2076], ["O", 0.6936, 0.3346, 0.6407], ["O", 0.2636, 0.6316, 0.4377], ["O", 0.5471, 0.5545, 0.6995], ["O", 0.703, 0.9598, 0.5039], ["Mg", 0.4587, 0.2096, 0.5881], ["O", 0.8881, 0.8427, 0.2192], ["O", 0.1284, 0.9383, 0.7204], ["O", 0.9096, 0.5294, 0.4712], ["Al", 0.0042, 0.1089, 0.6029], ["O", 0.1607, 0.7288, 0.268], ["O", 0.0465, 0.4423, 0.2499], ["O", 0.8896, 0.9861, 0.3175], ["Mg", 0.0903, 0.092, 0.7002], ["O", 0.7309, 0.7837, 0.3894], ["O", 0.421, 0.3049, 0.8891], ["Al", 0.3503, 0.7969, 0.4693], ["Al", 0.0163, 0.3777, 0.5278], ["O", 0.8706, 0.6137, 0.2603], ["O", 0.7745, 0.5867, 0.8782], ["Mg", 0.6475, 0.5877, 0.7636], ["O", 0.3603, 0.7119, 0.7268], ["Mg", 0.0386, 0.8074, 0.243], ["O", 0.191, 0.4453, 0.7952], ["Mg", 0.4373, 0.2353, 0.485], ["Mg", 0.2421, 0.6021, 0.26], ["O", 0.4331, 0.9699, 0.2941], ["O", 0.3811, 0.9016, 0.8069], ["Mg", 0.7415, 0.3849, 0.5017], ["O", 0.0674, 0.6923, 0.7751], ["Al", 0.5401, 0.9093, 0.2716], ["Mg", 0.1996, 0.6192, 0.7748], ["O", 0.7543, 0.4947, 0.7879], ["O", 0.8619, 0.6383, 0.6585], ["Al", 0.2529, 0.8844, 0.304], ["Mg", 0.0536, 0.684, 0.507], ["Mg", 0.1278, 0.9777, 0.5535], ["O", 0.8355, 0.9483, 0.6156], ["O", 0.4303, 0.479, 0.3787], ["O", 0.5319, 0.8252, 0.6204], ["O", 0.071, 0.297, 0.5764], ["O", 0.4323, 0.0858, 0.6487], ["O", 0.8344, 0.3254, 0.7338], ["O", 0.0964, 0.5547, 0.5505], ["Mg", 0.8644, 0.4594, 0.6815], ["O", 0.1216, 0.0487, 0.6271], ["Al", 0.3009, 0.4469, 0.3338], ["Mg", 0.5127, 0.0243, 0.3665], ["Mg", 0.9034, 0.6665, 0.8192], ["Mg", 0.6405, 0.8533, 0.4396], ["O", 0.4991, 0.9241, 0.4349], ["O", 0.6201, 0.2359, 0.8275], ["Mg", 0.1078, 0.2107, 0.4222], ["O", 0.7154, 0.1993, 0.3665], ["O", 0.0584, 0.1705, 0.2422], ["O", 0.7122, 0.1122, 0.6543], ["O", 0.0183, 0.0669, 0.5361], ["Mg", 0.1042, 0.1032, 0.3044], ["O", 0.347, 0.4714, 0.2693], ["Al", 0.7051, 0.3251, 0.7709], ["Al", 0.4983, 0.615, 0.2507], ["Mg", 0.6428, 0.4912, 0.651], ["O", 0.5576, 0.2989, 0.7269], ["Mg", 0.2534, 0.1204, 0.8594], ["Mg", 0.804, 0.9151, 0.7704], ["Mg", 0.8955, 0.1023, 0.4931], ["Al", 0.8956, 0.5798, 0.4104], ["Al", 0.7669, 0.6776, 0.241], ["Mg", 0.3601, 0.5075, 0.4569], ["Mg", 0.514, 0.8758, 0.76], ["Mg", 0.6147, 0.5867, 0.4095], ["Al", 0.7227, 0.8374, 0.3295], ["H", 0.0019, 0.4154, 0.2175], ["H", 0.0804, 0.2671, 0.2417], ["H", 0.5832, 0.5241, 0.1771], ["H", 0.6704, 0.0053, 0.1961], ["H", 0.4258, 0.302, 0.9253], ["H", 0.6212, 0.8546, 0.8459], ["H", 0.782, 0.6296, 0.9104], ["H", 0.1441, 0.862, 0.8803]]}, "structure_after_r2scan": {"lattice_angstrom": [[11.0, 0.0, 0.0], [-5.5, 9.526, 0.0], [0.0, 0.0, 26.454]], "sites_fractional": [["Mo", 0.0856, 0.5486, 0.0569], ["S", 0.753, 0.216, 0.9978], ["S", 0.7524, 0.2152, 0.1158], ["Mo", 0.2525, 0.8819, 0.0569], ["S", 0.9195, 0.5484, 0.9976], ["S", 0.9196, 0.5492, 0.1162], ["Mo", 0.085, 0.048, 0.0576], ["S", 0.753, 0.7163, 0.9973], ["S", 0.7525, 0.716, 0.1141], ["Mo", 0.2515, 0.3812, 0.0565], ["S", 0.9201, 0.0494, 0.9978], ["S", 0.9177, 0.0482, 0.1162], ["Mo", 0.4185, 0.7155, 0.0564], ["S", 0.085, 0.3818, 0.9976], ["S", 0.086, 0.3819, 0.116], ["Mo", 0.4179, 0.2145, 0.0568], ["S", 0.0859, 0.8823, 0.998], ["S", 0.0856, 0.8806, 0.1164], ["Mo", 0.5855, 0.5492, 0.0559], ["S", 0.25, 0.2129, 0.998], ["S", 0.2522, 0.2156, 0.1162], ["Mo", 0.7525, 0.8828, 0.0563], ["S", 0.4177, 0.5484, 0.9971], ["S", 0.4183, 0.5486, 0.115], ["Mo", 0.5855, 0.049, 0.0565], ["S", 0.2515, 0.7153, 0.9977], ["S", 0.2528, 0.715, 0.116], ["Mo", 0.7536, 0.3826, 0.057], ["S", 0.4183, 0.0486, 0.9975], ["S", 0.419, 0.0486, 0.1159], ["Mo", 0.9193, 0.715, 0.0566], ["S", 0.587, 0.3815, 0.9982], ["S", 0.5853, 0.3823, 0.1152], ["Mo", 0.9192, 0.2153, 0.0569], ["S", 0.5854, 0.8827, 0.9973], ["S", 0.5852, 0.8817, 0.1153], ["O", 0.847, 0.3108, 0.5313], ["Mg", 0.862, 0.8017, 0.5982], ["Mg", 0.5123, 0.7252, 0.6786], ["Mg", 0.9973, 0.5664, 0.2905], ["Mg", 0.3544, 0.2717, 0.3822], ["O", 0.2617, 0.8516, 0.3644], ["O", 0.7183, 0.0291, 0.2311], ["O", 0.3671, 0.4996, 0.5324], ["Mg", 0.8706, 0.2015, 0.7105], ["O", 0.3594, 0.1549, 0.7953], ["Mg", 0.6108, 0.8162, 0.546], ["O", 0.0206, 0.2248, 0.6628], ["Mg", 0.9794, 0.7823, 0.7219], ["O", 0.3176, 0.3151, 0.451], ["O", 0.6614, 0.9104, 0.8113], ["Mg", 0.0574, 0.6867, 0.6067], ["Mg", 0.8339, 0.1259, 0.3573], ["Mg", 0.7334, 0.241, 0.5908], ["Mg", 0.2468, 0.9969, 0.6588], ["O", 0.6239, 0.2545, 0.4559], ["O", 0.8465, 0.7858, 0.7711], ["Mg", 0.109, 0.4171, 0.6379], ["O", 0.9192, 0.0929, 0.4168], ["O", 0.081, 0.3326, 0.4758], ["O", 0.4969, 0.4646, 0.8003], ["O", 0.1715, 0.9791, 0.2832], ["Al", 0.1744, 0.9088, 0.4089], ["O", 0.1904, 0.2665, 0.8368], ["O", 0.5724, 0.6762, 0.4681], ["O", 0.5572, 0.1232, 0.556], ["O", 0.4664, 0.7593, 0.2388], ["O", 0.3196, 0.17, 0.5377], ["O", 0.2484, 0.8352, 0.6264], ["Mg", 0.3793, 0.441, 0.6675], ["O", 0.4138, 0.8057, 0.5301], ["O", 0.6732, 0.721, 0.2833], ["Al", 0.6519, 0.3048, 0.3914], ["Mg", 0.2209, 0.2879, 0.5225], ["O", 0.2722, 0.3079, 0.7289], ["Al", 0.4205, 0.3139, 0.7601], ["Mg", 0.8993, 0.0205, 0.2375], ["O", 0.991, 0.7859, 0.4075], ["O", 0.472, 0.4088, 0.6119], ["O", 0.0582, 0.5537, 0.658], ["Mg", 0.3449, 0.4561, 0.8403], ["Mg", 0.3069, 0.6202, 0.5651], ["O", 0.6957, 0.9187, 0.7101], ["Al", 0.7115, 0.9768, 0.6469], ["O", 0.4769, 0.2003, 0.3711], ["Al", 0.5266, 0.5134, 0.5543], ["O", 0.636, 0.9375, 0.3279], ["Al", 0.5998, 0.2069, 0.6829], ["O", 0.5944, 0.4193, 0.5238], ["Al", 0.4914, 0.1049, 0.799], ["Mg", 0.2541, 0.6963, 0.6702], ["O", 0.1964, 0.2929, 0.3473], ["O", 0.9828, 0.1546, 0.7591], ["O", 0.3134, 0.5667, 0.6398], ["O", 0.5864, 0.1126, 0.7432], ["Mg", 0.6199, 0.0922, 0.4905], ["O", 0.027, 0.5778, 0.3646], ["Mg", 0.9474, 0.9369, 0.3965], ["O", 0.1613, 0.0579, 0.3924], ["Mg", 0.2097, 0.9363, 0.7881], ["O", 0.2729, 0.6005, 0.3309], ["O", 0.0159, 0.7992, 0.5587], ["Al", 0.21, 0.6641, 0.3773], ["O", 0.662, 0.6753, 0.5802], ["Mg", 0.6266, 0.4371, 0.851], ["Al", 0.1397, 0.3068, 0.7803], ["O", 0.1538, 0.9618, 0.8608], ["O", 0.2301, 0.8684, 0.4668], ["Mg", 0.4399, 0.9458, 0.5927], ["O", 0.7322, 0.4947, 0.3912], ["O", 0.6122, 0.5796, 0.2079], ["O", 0.7031, 0.3656, 0.6391], ["O", 0.2845, 0.656, 0.4352], ["O", 0.5635, 0.5853, 0.6958], ["O", 0.7186, 0.9837, 0.5026], ["Mg", 0.4725, 0.2382, 0.5872], ["O", 0.8968, 0.8526, 0.2129], ["O", 0.1411, 0.9717, 0.7216], ["O", 0.9243, 0.5561, 0.4682], ["Al", 0.0184, 0.1365, 0.6012], ["O", 0.177, 0.7456, 0.2633], ["O", 0.0616, 0.4677, 0.2467], ["O", 0.9026, 0.9991, 0.3154], ["Mg", 0.1055, 0.1255, 0.6996], ["O", 0.7433, 0.8027, 0.3888], ["O", 0.4356, 0.356, 0.8909], ["Al", 0.3651, 0.8205, 0.4675], ["Al", 0.0308, 0.4036, 0.5261], ["O", 0.8856, 0.6319, 0.2592], ["O", 0.7913, 0.6067, 0.8813], ["Mg", 0.6627, 0.6083, 0.7587], ["O", 0.3809, 0.7485, 0.7258], ["Mg", 0.0514, 0.8214, 0.2401], ["O", 0.2128, 0.4907, 0.7951], ["Mg", 0.452, 0.2583, 0.4833], ["Mg", 0.2579, 0.6195, 0.2566], ["O", 0.4511, 0.9907, 0.2873], ["O", 0.3861, 0.9229, 0.8057], ["Mg", 0.7561, 0.4101, 0.4983], ["O", 0.0828, 0.7288, 0.7784], ["Al", 0.558, 0.9274, 0.268], ["Mg", 0.2374, 0.6806, 0.7806], ["O", 0.7635, 0.5153, 0.7889], ["O", 0.8789, 0.6723, 0.6581], ["Al", 0.2715, 0.9031, 0.2984], ["Mg", 0.0676, 0.7107, 0.5042], ["Mg", 0.1449, 0.0059, 0.5532], ["O", 0.8477, 0.9772, 0.6124], ["O", 0.4509, 0.4989, 0.3738], ["O", 0.552, 0.8566, 0.6187], ["O", 0.0855, 0.3223, 0.5745], ["O", 0.4442, 0.1142, 0.648], ["O", 0.8402, 0.3507, 0.7321], ["O", 0.1121, 0.582, 0.5479], ["Mg", 0.8731, 0.4877, 0.6802], ["O", 0.1338, 0.0742, 0.6265], ["Al", 0.3185, 0.4688, 0.331], ["Mg", 0.524, 0.0403, 0.3635], ["Mg", 0.911, 0.685, 0.8187], ["Mg", 0.6498, 0.8654, 0.4413], ["O", 0.515, 0.9445, 0.433], ["O", 0.6254, 0.258, 0.8286], ["Mg", 0.1224, 0.2394, 0.4196], ["O", 0.7277, 0.2157, 0.3626], ["O", 0.0815, 0.18, 0.2413], ["O", 0.7241, 0.1426, 0.6539], ["O", 0.0344, 0.0919, 0.5346], ["Mg", 0.1213, 0.1132, 0.3085], ["O", 0.3574, 0.4863, 0.2649], ["Al", 0.7115, 0.3446, 0.7708], ["Al", 0.5123, 0.6304, 0.2492], ["Mg", 0.6607, 0.5334, 0.643], ["O", 0.5671, 0.3262, 0.7272], ["Mg", 0.2732, 0.1661, 0.8605], ["Mg", 0.8235, 0.9486, 0.7702], ["Mg", 0.9111, 0.1251, 0.4912], ["Al", 0.9138, 0.6, 0.4064], ["Al", 0.7793, 0.6911, 0.2395], ["Mg", 0.3754, 0.5309, 0.4557], ["Mg", 0.5372, 0.9133, 0.7571], ["Mg", 0.6313, 0.6029, 0.4086], ["Al", 0.7339, 0.8531, 0.3289], ["H", 0.0123, 0.3767, 0.2314], ["H", 0.1457, 0.2781, 0.2358], ["H", 0.578, 0.4878, 0.1934], ["H", 0.7084, 0.0657, 0.1992], ["H", 0.4428, 0.3624, 0.9271], ["H", 0.6524, 0.9297, 0.8458], ["H", 0.7948, 0.6574, 0.9112], ["H", 0.1665, 0.902, 0.8839]]}, "definitions": "The barrier for holes is the channel's valence edge less the insulator's, and that for electrons is the insulator's conduction edge less the channel's. By our own rule, the glass's valence edge passes over one filled level for every 20 anions, which in oxides usually puts it 0.2 to 0.7 eV under the highest, and with nitrogen can put it further. Its conduction edge passes over up to as many empty levels that are spread over fewer than ten atoms.", "run_times": ["r²SCAN and HSE06 on the channel in our DFT code, 2 runs (3 to 12 atoms): 8 to 30 s each on 16 vCPUs (AMD EPYC, Intel Xeon).", "melt, quench and vibrations of the glass with PET-MAD, 6 runs (129 atoms): 3,215 to 3,412 s each on 4 vCPUs (AMD EPYC).", "r²SCAN relaxation of the glass in our DFT code, 6 runs (129 atoms): 93 to 545 s each on 16 vCPUs (AMD EPYC, Intel Xeon).", "levels of the glass in our DFT code, once with HSE06 and twice with dielectric-dependent PBE0, 6 runs (129 atoms): 276 to 616 s each on 16 vCPUs (AMD EPYC, Intel Xeon).", "melt and quench of the film with PET-MAD, 16 runs (154 atoms): 995 to 3,412 s each on 4 vCPUs (AMD EPYC, Intel Xeon).", "relaxation of the sheet on the film with PET-MAD and D3, 16 runs (190 atoms): 307 to 845 s each on 4 vCPUs (AMD EPYC, Intel Xeon).", "r²SCAN+rVV10 relaxation of the stack in our DFT code, 16 runs (190 atoms): 71 to 178 s each on 16 vCPUs (AMD EPYC, Intel Xeon)."]}